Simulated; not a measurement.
{"formula": "ScCo2Ge", "space_group": "Fm-3m", "property": "relaxed structure and formation energy", "method": {"name": "r²SCAN", "program": "dft", "known_error": "On magnetic metals in our tests, it missed measured formation enthalpies by 0.08 eV per atom and volumes by 2% on average. Its competing phases and elements may have used any of our builds. Put on one zero, their energies agreed within 0.13 meV per atom in nine of ten, but about one magnetic run in fifty ended in another state."}, "notes": ["A learned potential took the relaxation's first steps, and DFT finished it. No distortion of lower symmetry was looked for, except any that an order of spins or orbitals brings, so the crystal may be unstable against one.", "The hull is built from a list of measured and predicted phases of these elements, in the same method. Most of those were relaxed by a learned potential and then loosely by DFT, which in a few left the potential's cell as it was.", "In our tests the cohesive energies of 22 transition metals missed by 0.4 eV per atom on average, and a compound carries its elements' errors in proportion.", "The states at the Fermi level are averaged over about 0.1 eV.", "The formation energy is relative to hcp Sc (ferromagnetic in r²SCAN, unlike the real metal; the moments lower that metal by about 40 meV per Sc atom), ferromagnetic fcc Co (lower in r²SCAN than its usual form) and diamond Ge.", "Our list of phases has no other structure of this formula, so none was compared.", "The relaxed crystal is itself among the listed phases, one from the Materials Project.", "r²SCAN puts the magnetic metals Cr, Fe and Co too low in energy beside many of their compounds, so one that has been made can seem unstable, most of all where that element is among its competing phases. In our tests, the formation energies of CoSb, Co₂P, Zr₂Co, HfCo₂, FeGe, FeSi and Cr₃Si lay about 0.1 to 0.2 eV per atom above measured ones, but those of Pt's alloys with Cr or Fe (CrPt₃, FePt, FePt₃ and Fe₃Pt) lay about as far below.", "r²SCAN can give a metal moments that are too large, or that the real one lacks, and can choose the wrong order."], "caution": "Some of these results are doubtful; see the notes after them.", "structure": {"cell": {"a": 5.949}, "sites": [["Sc", "4a", 0, 0, 0], ["Co", "8c", 0.25, 0.25, 0.25], ["Ge", "4b", 0.5, 0.5, 0.5]], "relaxed_in": "r²SCAN", "before_relaxation": {"source": "a calculated one from the Materials Project", "space_group": "Fm-3m", "cell": {"a": 5.967}, "sites": [["Sc", "4a", 0, 0, 0], ["Co", "8c", 0.25, 0.25, 0.25], ["Ge", "4b", 0.5, 0.5, 0.5]]}}, "values": {"formation_energy_eV_per_atom": -0.406, "energy_above_hull_meV_per_atom": 108, "cohesive_energy_eV_per_atom": 4.75, "band_gap_eV": 0.0, "states_at_fermi_level_per_eV_per_atom": 0.23, "unenhanced_sommerfeld_coefficient_mJ_per_K2_per_mol_of_atoms": 0.54, "density_g_per_cm3": 7.43, "volume_Å3_per_atom": 13.16, "magnetic_order": "antiferromagnetic", "kind_of_order_is_decided_in_this_method": true, "net_moment_μB_per_formula_unit": 0.0, "dimensions_of_bonding": 3, "is_polar": false, "nearest_neighbours_Å": {"Co–Ge": 2.58, "Sc–Co": 2.58}, "neighbours": {"Sc": "8 Co at 2.58 Å and 6 Ge at 2.97 Å", "Co": "4 Ge at 2.58 Å, 4 Sc at 2.58 Å and 6 Co at 2.97 Å", "Ge": "8 Co at 2.58 Å and 6 Sc at 2.97 Å"}, "lowest_mixture_of_other_formulas": [{"formula": "ScCoGe", "space_group": "Pnma", "share_of_atoms": 0.75, "formation_energy_eV_per_atom": -0.686, "structure_is_from": "the Materials Project"}, {"formula": "Co", "share_of_atoms": 0.25}], "energy_above_that_mixture_meV_per_atom": 108}, "notes_on_the_results": {"notes": ["In its magnetic order, a distortion strains the crystal by up to 2.5%, which is averaged out in the structure that is given."]}, "run_times": {"relaxation_and_ground_state": ["The learned potential PET-OMat, first guess at the structure, which DFT may not use (4 atoms): 9 s on 4 vCPUs (Intel Xeon).", "r²SCAN single point, 10 runs: from 3 s (4 atoms, 9×9×9 k-mesh, spin-polarised, light settings) to 33 s (8 atoms, 432 k-points, spin-polarised, light settings) on 4 vCPUs, summing to 2.5 min.", "r²SCAN relaxation (4 atoms, 9×9×9 k-mesh, spin-polarised, 4 steps): 9 s on 4 vCPUs (AMD EPYC).", "r²SCAN relaxation, 2 runs (spin-polarised): 10 s (4 atoms, 16×16×16 k-mesh, 4 steps) and 18 s (8 atoms, 392 k-points, 6 steps) on 16 vCPUs.", "r²SCAN single point (4 atoms, 9×9×9 k-mesh, spin-polarised, light settings): 66 s on 4 vCPUs (Intel Xeon).", "r²SCAN single point with band energies (8 atoms, 768 k-points, bands at 207 k-points, spin-polarised): 15 s on 16 vCPUs (AMD EPYC).", "Together these used 27 vCPU-minutes."]}}